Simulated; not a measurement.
{"formula": "Rh2NbIn", "space_group": "P4/mmm", "property": "electric field gradients and quadrupole couplings", "method": {"name": "r²SCAN", "program": "dft", "known_error": "In our tests on 74 crystals, 83 quadrupole couplings of various elements lay typically 10% from the measured ones, and within 25% four times in five, though small ones can be far off."}, "notes": ["The gradients are for atoms at rest. Vzz is the tensor's principal value of largest size. A coupling is the size of eQVzz/h, for the isotope's tabulated quadrupole moment Q (Stone, IAEA, INDC(NDS)-0833, 2021).", "Spin–orbit coupling is left out, which can move the gradients at and beside In. In our tests it moved some heavy elements' by next to nothing, and Bi's in Bi₂Se₃ by over half."], "caution": "Some of these results are doubtful; see the notes after them.", "structure": {"cell": {"a": 2.955, "c": 7.371}, "sites": [["Rh", "2g", 0, 0, 0.2447], ["Nb", "1c", 0.5, 0.5, 0], ["In", "1d", 0.5, 0.5, 0.5]], "relaxed_in": "r²SCAN", "starting_structure": "a calculated one from the Alexandria database"}, "values": {"sites": {"Rh": {"Vzz_1e21_V_per_m2": 2.22, "asymmetry": 0.0}, "Nb": {"Vzz_1e21_V_per_m2": 0.96, "asymmetry": 0.0, "isotope": "93Nb", "quadrupole_coupling_size_MHz": 7.46, "highest_NQR_line_MHz": 1.24}, "In": {"Vzz_1e21_V_per_m2": -4.22, "asymmetry": 0.0, "Vzz_axis": "along c", "isotope": "115In", "quadrupole_coupling_size_MHz": 78.7, "highest_NQR_line_MHz": 13.1}}}, "ground_state": {"method": "r²SCAN", "program": "dft", "energy_above_hull_meV_per_atom": 28, "magnetic_order": "none"}, "notes_on_the_results": {"notes": ["By Löwdin's projections, In's p orbital along the axis of Vzz holds 0.84 electrons, and the two across it 0.71 each on average. These counts move charge from anions to cations, so they compare only between sites with like neighbours, and to about 0.03 electron. In our tests an imbalance of under 0.2 electron followed the gradient poorly.", "At Rh and Nb, a coarser mesh of k-points may change the gradient by up to a quarter, or by 0.04 × 10²¹ V/m² where it is small.", "The remaining notes are on the crystal's structure and ground state.", "The crystal lies 28 meV per atom above another structure of this formula, one from OQMD in space group I4/mmm."]}, "run_times": {"this_property": ["r²SCAN single point with electric field gradients (4 atoms, 15,680 k-points): 26 s on 16 vCPUs (Intel Xeon).", "r²SCAN single point with electric field gradients (4 atoms, 6,174 k-points): 34 s on 4 vCPUs (Intel Xeon).", "r²SCAN single point (4 atoms, 3,388 k-points): 27 s on 4 vCPUs (Intel Xeon).", "Together these used 11 vCPU-minutes."]}}